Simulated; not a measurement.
{"formula": "Pd5TlAs", "space_group": "P4/mmm", "property": "band gap", "method": {"name": "HSE06, without phonons or spin–orbit coupling, but for the values that name the coupling", "program": "dft", "known_error": "In our tests HSE06 closed several narrow gaps, of up to 0.3 eV, and an optical one of 0.75 eV. A zero can also be false where the real crystal has a lower symmetry."}, "values": {"band_gap_eV": 0.0, "band_gap_with_spin_orbit_eV": 0.0}, "structure": {"cell": {"a": 4.03, "c": 7.114}, "sites": [["Pd", "1a", 0, 0, 0], ["Pd", "4i", 0, 0.5, 0.2928], ["Tl", "1c", 0.5, 0.5, 0], ["As", "1b", 0, 0, 0.5]], "relaxed_in": "r²SCAN", "starting_structure": "a calculated one from the Materials Project"}, "ground_state": {"method": "r²SCAN", "program": "dft", "energy_above_hull_meV_per_atom": 0, "band_gap_eV": 0.0, "band_gap_with_spin_orbit_eV": 0.0, "magnetic_order": "none"}, "notes_on_the_results": {"notes": ["When HSE06 is made self-consistent with spin–orbit coupling, there is still no gap."]}, "run_times": {"this_property": ["HSE06 single point with band energies (7 atoms, 128 k-points, bands at 4 k-points): 81 s on 16 vCPUs (AMD EPYC).", "r²SCAN+SOC single point with band energies (7 atoms, 216 k-points, with a search for the band edges over many further k-points): 12 s on 16 vCPUs (AMD EPYC).", "HSE06+SOC single point with band energies (7 atoms, 128 k-points, bands at 3 k-points): 5.2 min on 16 vCPUs (AMD EPYC).", "Together these used 1.8 vCPU-hours."]}}